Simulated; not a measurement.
{"formula": "ScIrPtSn", "space_group": "F-43m", "property": "relaxed structure and formation energy", "method": {"name": "r²SCAN", "program": "our DFT code", "known_error": "On alloys and other crystals with few anions or none in our tests, it missed measured formation enthalpies by 0.05 eV per atom and volumes by 1.5% on average. Its competing phases and elements may have used any of our builds. Put on one zero, their energies agreed within 0.13 meV per atom in nine of ten, but about one magnetic run in fifty ended in another state."}, "notes": ["A learned potential took the relaxation's first steps, and DFT finished it. No distortion of lower symmetry was looked for, except any that an order of spins or orbitals brings, so the crystal may be unstable against one.", "The values with spin–orbit coupling rest on a further run, with no atom moved. All the others leave it out. In our tests on six compounds, our DFT code and VASP differed by 0.01 eV per atom on average in the coupling's effect on the formation energy.", "The hull is built from a list of measured and predicted phases of these elements, in the same method. Most of those were relaxed by a learned potential and then loosely by DFT, which in a few left the potential's cell as it was.", "In our tests the cohesive energies of 22 transition metals missed by 0.4 eV per atom on average, and a compound carries its elements' errors in proportion.", "The states at the Fermi level are averaged over about 0.1 eV.", "The formation energy is relative to hcp Sc (ferromagnetic in r²SCAN, unlike the real metal; the moments lower that metal by about 40 meV per Sc atom), fcc Ir, fcc Pt and grey Sn.", "Our list of phases has no other structure of this formula, so none was compared.", "r²SCAN puts grey tin, the reference for Sn, about 0.1 eV per atom too far below white tin, the metal (against the real difference in Mehl et al., arXiv:2010.07168). So a metal's formation energy can be about 0.1 eV too high for each Sn atom, as our fit to measured intermetallics also finds, with a wide scatter. That changes its energy above the hull only where elemental Sn is a competing phase."], "values": {"formation_energy_eV_per_atom": -0.75, "energy_above_hull_meV_per_atom": 149, "cohesive_energy_eV_per_atom": 5.77, "band_gap_eV": 0.0, "states_at_fermi_level_per_eV_per_atom": 0.58, "unenhanced_sommerfeld_coefficient_mJ_per_K2_per_mol_of_atoms": 1.36, "density_g_per_cm3": 13.3, "volume_Å3_per_atom": 17.2, "magnetic_order": "none", "formation_energy_with_spin_orbit_eV_per_atom": -0.716, "band_gap_with_spin_orbit_eV": 0.0, "states_at_fermi_level_with_spin_orbit_per_eV_per_atom": 0.57, "dimensions_of_bonding": 3, "is_polar": false, "nearest_neighbours_Å": {"Ir–Sn": 2.82, "Sc–Ir": 2.82, "Sc–Pt": 2.82}, "neighbours": {"Sc": "4 Ir at 2.82 Å, 4 Pt at 2.82 Å and 6 Sn at 3.25 Å", "Ir": "4 Sn at 2.82 Å, 4 Sc at 2.82 Å and 6 Pt at 3.25 Å", "Pt": "4 Sc at 2.82 Å, 4 Sn at 2.82 Å and 6 Ir at 3.25 Å", "Sn": "4 Ir at 2.82 Å, 4 Pt at 2.82 Å and 6 Sc at 3.25 Å"}, "lowest_mixture_of_other_formulas": [{"formula": "Sc2Ir3Sn2", "space_group": "R3m", "share_of_atoms": 0.583, "formation_energy_eV_per_atom": -0.841, "structure_is_by_analogy": true}, {"formula": "ScPt3", "space_group": "Pm-3m", "share_of_atoms": 0.222, "formation_energy_eV_per_atom": -1.119, "structure_is_from": "the Materials Project"}, {"formula": "PtSn", "space_group": "P6_3/mmc", "share_of_atoms": 0.111, "formation_energy_eV_per_atom": -0.607, "structure_is_from": "the Materials Project"}, {"formula": "ScPtSn", "space_group": "F-43m", "share_of_atoms": 0.083, "formation_energy_eV_per_atom": -1.107, "structure_is_from": "OQMD"}], "energy_above_that_mixture_meV_per_atom": 149}, "structure": {"cell": {"a": 6.504}, "sites": [["Sc", "4a", 0, 0, 0], ["Ir", "4c", 0.25, 0.25, 0.25], ["Pt", "4d", 0.75, 0.75, 0.75], ["Sn", "4b", 0.5, 0.5, 0.5]], "relaxed_in": "r²SCAN", "before_relaxation": {"source": "a calculated one from the Alexandria database", "space_group": "F-43m", "cell": {"a": 6.548}, "sites": [["Sc", "4a", 0, 0, 0], ["Ir", "4c", 0.25, 0.25, 0.25], ["Pt", "4d", 0.75, 0.75, 0.75], ["Sn", "4b", 0.5, 0.5, 0.5]]}}, "notes_on_the_results": {"notes": ["The ScPtSn in the mixture lies 28 meV per atom below a measured form, which is in space group P-62c (COD 7222598).", "No lower state came from starting with parallel or opposed spins. The first, coarse run had moments, which died in the relaxation."]}, "run_times": {"relaxation_and_ground_state": ["The learned potential PET-MAD, first guess at the structure, which DFT may not use (4 atoms): 10 s on 4 vCPUs (Intel Xeon).", "Our DFT code, r²SCAN single point, 7 runs: from 5 s (4 atoms, 5×5×5 k-mesh, spin-polarised) to 28 s (8 atoms, 256 k-points, spin-polarised, light settings) on 4 vCPUs, summing to 94 s.", "Our DFT code, r²SCAN relaxation, 3 runs (4 atoms): from 17 s (8×8×8 k-mesh, spin-polarised, 4 steps) to 19 s (15×15×15 k-mesh, 3 steps) on 4 vCPUs (Intel Xeon), summing to 54 s.", "Our DFT code, r²SCAN single point with band energies (4 atoms, 9×9×9 k-mesh, bands at 108 k-points): 12 s on 4 vCPUs (Intel Xeon).", "Our DFT code, r²SCAN single point with density of states (4 atoms, 2,000 k-points): 14 s on 4 vCPUs (Intel Xeon).", "Our DFT code, r²SCAN+SOC single point with density of states (4 atoms, 2,000 k-points): 14 s on 16 vCPUs (Intel Xeon).", "Together these used 16 vCPU-minutes."]}}